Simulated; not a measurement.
{"formula": "Sc6CrRu5", "space_group": "Cmmm", "property": "magnetic ground state among collinear orders", "method": {"name": "r²SCAN", "program": "dft", "known_error": "On metals of V to Ni other than oxides and halides in our tests, it told rightly whether a magnet has a net moment or is an antiferromagnet in 82 of 96, made strong magnets' net moments 14% too large on average, and gave moments to 13 of 22 that have no magnetic order. Its competing phases and elements may have used any of our builds. Put on one zero, their energies agreed within 0.13 meV per atom in nine of ten, but about one magnetic run in fifty ended in another state."}, "notes": ["The moments are spins alone, and a site's is that within a sphere whose radius is about 0.4 of its atom's shortest bond.", "A label such as Sc2 counts that element's sites, in the structure's order.", "r²SCAN puts the magnetic metals Cr, Fe and Co too low in energy beside many of their compounds, so one that has been made can seem unstable, most of all where that element is among its competing phases.", "Plain r²SCAN's moments in the antiferromagnetic metals that we tested were about right where the measured ones are large, but 1 to 2 μB too high where those are about 2 μB or less. Plain r²SCAN also gives moments, small or large, to many metals that have no magnetic order."], "caution": "Some of these results are doubtful; see the notes after them.", "values": {"magnetic_order": "antiferromagnetic", "kind_of_order_is_decided_in_this_method": true, "net_moment_μB_per_formula_unit": 0.0, "site_moments_μB": {"Sc2": [0.04, -0.04], "Cr": [3.64, -3.64], "Ru2": [0.1, -0.1]}, "list_of_orders": [{"order": "the ground state's order (spins opposed in none of the Cr–Cr pairs at 4.54 Å, all at 6.46 Å and none at 7.20 Å)", "energy_meV_per_magnetic_atom": -35}, {"order": "parallel spins", "energy_meV_per_magnetic_atom": 0}, {"order": "spins opposed in all of the Cr–Cr pairs at 4.54 Å, all at 6.46 Å and half at 7.20 Å", "energy_meV_per_magnetic_atom": 14.3}, {"order": "spins opposed in none of the Cr–Cr pairs at 4.54 Å, all at 6.46 Å and all at 7.20 Å", "energy_meV_per_magnetic_atom": 46}]}, "structure": {"cell": {"a": 4.536, "b": 13.659, "c": 6.464}, "sites": [["Sc", "4k", 0, 0, 0.263], ["Sc", "8n", 0, 0.3287, 0.2554], ["Cr", "2b", 0.5, 0, 0], ["Ru", "2c", 0.5, 0, 0.5], ["Ru", "4i", 0, 0.1616, 0], ["Ru", "4j", 0, 0.1666, 0.5]], "relaxed_in": "r²SCAN", "starting_structure": "a calculated one from the Alexandria database"}, "ground_state": {"method": "r²SCAN", "program": "dft", "energy_above_hull_meV_per_atom": 16}, "notes_on_the_results": {"notes": ["By their coarse meshes of k-points, the list's energies can be several meV off.", "Spins are parallel out to 4.54 Å, and opposed in all of the Cr–Cr pairs at 6.46 Å and in none at 7.20 Å. The spins form alternating (001) layers, 6.5 Å apart.", "This is the lowest state found from six collinear starts. The list's distances and energies, per Cr, are from rougher runs with fewer k-points, on the structure relaxed from parallel spins. With the two compared states relaxed and with the full k-points, this state lies 45 meV per Cr below parallel spins. The list leaves out further states, from +50 up."]}}